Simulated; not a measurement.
{"formula": "Cd3Te2Se", "space_group": "Cc", "property": "electric field gradients and quadrupole couplings", "method": {"name": "r²SCAN+rVV10", "program": "dft", "known_error": "In our tests on 74 crystals, 83 quadrupole couplings of various elements lay typically 10% from the measured ones, and within 25% four times in five, though small ones can be far off."}, "notes": ["The gradients are for atoms at rest. Vzz is the tensor's principal value of largest size. A site's number counts its element's sites in the structure's order.", "Spin–orbit coupling is left out, which can move the gradients at and beside Te. In our tests it moved some heavy elements' by next to nothing, and Bi's in Bi₂Se₃ by over half.", "The remaining notes are on the crystal's structure and ground state.", "Without spin–orbit coupling, a narrow gap in r²SCAN+rVV10 of a compound of Sb, Te, Hg or Tl can be too wide as well as too narrow.", "With spin–orbit coupling a gap in r²SCAN+rVV10 is usually too narrow, so it needn't be nearer the real one than the gap without."], "caution": "Some of these results are doubtful; see the notes after them.", "structure": {"cell": {"a": 7.81, "b": 13.532, "c": 7.806, "beta": 109.41}, "sites": [["Cd", "4a", 0, 0.0754, 0], ["Cd", "4a", 0.0037, 0.2406, 0.518], ["Cd", "4a", 0.0237, 0.4162, 0.0192], ["Te", "4a", 0.3832, 0.0845, 0.1371], ["Te", "4a", 0.3844, 0.2533, 0.6366], ["Se", "4a", 0.384, 0.4198, 0.138]], "relaxed_in": "r²SCAN+rVV10", "starting_structure": "a calculated one from the Alexandria database"}, "values": {"sites": {"Cd1": {"Vzz_1e21_V_per_m2": -1.22, "asymmetry": 0.7, "Vzz_axis": "at 30° to its shortest bond (to Se)"}, "Cd2": {"Vzz_1e21_V_per_m2": -1.14, "asymmetry": 0.35, "Vzz_axis": "towards a neighbouring Se"}, "Cd3": {"Vzz_1e21_V_per_m2": -0.94, "asymmetry": 0.85, "Vzz_axis": "towards a neighbouring Se"}, "Te1": {"Vzz_1e21_V_per_m2": -3.94, "asymmetry": 0.43}, "Te2": {"Vzz_1e21_V_per_m2": -2.41, "asymmetry": 0.45}, "Se": {"Vzz_1e21_V_per_m2": 1.61, "asymmetry": 0.3}}}, "ground_state": {"method": "r²SCAN+rVV10", "program": "dft", "energy_above_hull_meV_per_atom": 7, "magnetic_order": "none"}, "notes_on_the_results": {"notes": ["Where the asymmetry is near 1, Vzz's sign and axis say little."]}, "run_times": {"this_property": ["r²SCAN+rVV10 single point with electric field gradients (12 atoms, 108 k-points): 16 s on 16 vCPUs (AMD EPYC)."]}}